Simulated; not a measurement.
{"formula": "SrV2(PO4)2·2H2O", "space_group": "C2/m", "property": "relaxed structure and formation energy", "method": {"name": "r²SCAN+U (U = 1 eV on V)", "program": "dft", "known_error": "On oxides and halides with a U in our tests, it missed measured formation enthalpies by 0.03 eV per atom and volumes by 1% on average. Its competing phases and elements may have used any of our builds. Put on one zero, their energies agreed within 0.13 meV per atom in nine of ten, but about one magnetic run in fifty ended in another state."}, "notes": ["A learned potential took the relaxation's first steps, and DFT finished it. No distortion of lower symmetry was looked for, except any that an order of spins or orbitals brings, so the crystal may be unstable against one.", "The hull is built from a list of measured and predicted phases of these elements, in the same method. Most of those were relaxed by a learned potential and then loosely by DFT, which in a few left the potential's cell as it was.", "The energies of the metals with a U, and of O₂, F₂ and Cl₂, each have a shift that is fitted to measured formation enthalpies.", "The formation energy leaves out zero-point energy, which matters with so much hydrogen.", "A label such as H1 counts that element's sites, in the structure's order.", "Our list of phases has no other structure of this formula, so none was compared.", "In our tests on oxides, the gap in r²SCAN with a U missed measured ones by 0.5 eV on average, and was about as often too wide as too narrow.", "r²SCAN+U can choose the wrong magnetic order, or give one to a crystal that really has none."], "structure": {"cell": {"a": 9.052, "b": 6.045, "c": 7.578, "beta": 114.53}, "sites": [["Sr", "2a", 0, 0, 0], ["V", "4f", 0.25, 0.25, 0.5], ["H", "4i", 0.0733, 0, 0.6425], ["H", "4i", 0.2498, 0, 0.7976], ["P", "4i", 0.4117, 0, 0.2168], ["O", "4i", 0.1823, 0, 0.6486], ["O", "4i", 0.2911, 0, 1.0045], ["O", "4i", 0.3058, 0, 0.3364], ["O", "8j", 0.0189, 0.2901, 0.2644]], "relaxed_in": "r²SCAN+U (U = 1 eV on V)", "before_relaxation": {"source": "a calculated one from the Open Quantum Materials Database", "space_group": "C2/m", "cell": {"a": 8.933, "b": 6.098, "c": 7.466, "beta": 114.23}, "sites": [["Sr", "2a", 0, 0, 0], ["V", "4f", 0.25, 0.25, 0.5], ["H", "4i", 0.0666, 0, 0.6394], ["H", "4i", 0.2483, 0, 0.8019], ["P", "4i", 0.4098, 0, 0.2107], ["O", "4i", 0.1777, 0, 0.6444], ["O", "4i", 0.2871, 0, 0.9954], ["O", "4i", 0.2999, 0, 0.3296], ["O", "8j", 0.0172, 0.2907, 0.2578]]}}, "values": {"formation_energy_eV_per_atom": -2.218, "energy_above_hull_meV_per_atom": 25, "band_gap_eV": 3.0, "gap_is_direct": false, "least_direct_gap_eV": 3.22, "density_g_per_cm3": 3.66, "volume_Å3_per_atom": 9.93, "magnetic_order": "antiferromagnetic", "kind_of_order_is_decided_in_this_method": true, "net_moment_μB_per_formula_unit": 0.0, "dimensions_of_bonding": 3, "is_polar": false, "nearest_neighbours_Å": {"H–O": 0.97, "P–O": 1.52, "V–O": 2.12, "Sr–O": 2.61}, "neighbours": {"Sr": "8 O (4 at 2.61, 2 at 2.62 and 2 at 2.88 Å)", "V": "6 O (2 at 2.12, 2 at 2.13 and 2 at 2.14 Å) [VO₆ octahedron, angles 83 to 97°]", "H1": "1 O at 0.97 Å, facing 2 O at 2.18 Å (O–H···O 120°)", "H2": "1 O at 1.04 Å, facing 1 O at 1.45 Å (O–H···O 161°)", "P": "4 O (1 at 1.52, 2 at 1.55 and 1 at 1.57 Å)", "O1": "2 H at 0.97 and 1.04 Å (100° apart) and 2 V at 2.12 Å (V–O–V 91°)", "O2": "1 H at 1.45 Å (bonded to another atom), 1 P at 1.52 Å and 1 Sr at 2.62 Å", "O3": "1 P at 1.57 Å, 2 V at 2.14 Å and 1 Sr at 2.88 Å", "O4": "1 P at 1.55 Å, 1 V at 2.13 Å (P–O–V 126°) and 1 Sr at 2.61 Å"}, "shortest_distances_of_other_pairs_Å": {"V–V": 3.02, "Sr–V": 3.83}, "lowest_mixture_of_other_formulas": [{"formula": "V3(PO4)2(OH)2", "space_group": "P2_1/c", "share_of_atoms": 0.522, "formation_energy_eV_per_atom": -2.322, "structure_is_by_analogy": true}, {"formula": "SrHPO4", "space_group": "Pbca", "share_of_atoms": 0.215, "formation_energy_eV_per_atom": -2.693, "structure_is_from": "the Materials Project"}, {"formula": "Sr5(PO4)3(OH)", "space_group": "P6_3", "share_of_atoms": 0.097, "formation_energy_eV_per_atom": -3.138, "structure_is_by_analogy": true}, {"formula": "V(OH)3", "space_group": "R-3", "share_of_atoms": 0.092, "formation_energy_eV_per_atom": -1.63, "structure_is_by_analogy": true}, {"formula": "H2", "share_of_atoms": 0.075}], "energy_above_that_mixture_meV_per_atom": 25}, "notes_on_the_results": {"notes": ["Through its 8 O, Sr shares edges with 4 V and 2 P, and corners with 4 P. Through its 6 O, V shares edges with 2 Sr and 2 V, and corners with 4 P. Through its 4 O, P shares an edge with 1 Sr, and corners with 2 Sr and 4 V.", "The formation energy is relative to fcc Sr (ferromagnetic in r²SCAN, unlike the real metal; the moments lower that metal by about 8 meV per Sr atom), V's fitted energy, H₂ molecules, black P (measured enthalpies usually start from red P or else from white P, which lies higher) and O₂'s fitted energy.", "Occupations of the d shells' natural orbitals, out of 1 for each spin, with U = 1 eV on V: V, majority 0.99, 0.98, 0.97, 0.14, 0.13 and minority 0.12, 0.11, 0.05, 0.04, 0.03.", "The band gap is indirect, from the zone-boundary point k = (0.5, 0.5, −0.5) to Γ. The least direct gap lies at Γ. Here k is in the reciprocal axes of the conventional cell."]}, "run_times": {"relaxation_and_ground_state": ["The learned potential PET-OMat, first guess at the structure, which DFT may not use (19 atoms): 10 s on 4 vCPUs (AMD EPYC).", "r²SCAN+U single point, 7 runs (19 atoms): from 11 s (45 k-points, light settings) to 24 s (48 k-points, spin-polarised) on 4 vCPUs (Intel Xeon), summing to 2.2 min.", "r²SCAN+U single point, 10 runs (spin-polarised): from 8 s (38 atoms, 25 k-points, light settings) to 28 s (19 atoms, 192 k-points) on 16 vCPUs (Intel Xeon), summing to 2.5 min.", "r²SCAN+U relaxation, 2 runs (19 atoms, spin-polarised): 14 s (48 k-points, 7 steps) and 22 s (63 k-points, 9 steps) on 16 vCPUs (Intel Xeon).", "r²SCAN+U single point with band energies, 2 runs (19 atoms, 192 k-points, spin-polarised): 27 s (bands at 24 k-points) and 31 s (bands at 182 k-points) on 16 vCPUs.", "Together these used 74 vCPU-minutes."]}}